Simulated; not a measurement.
{"formula": "ScZrCoNi", "space_group": "F-43m", "property": "magnetic ground state among collinear orders", "method": {"name": "r²SCAN", "program": "dft", "known_error": "On metals of V to Ni other than oxides and halides in our tests, it told rightly whether a magnet has a net moment or is an antiferromagnet in 82 of 96, made strong magnets' net moments 14% too large on average, and gave moments to 13 of 22 that have no magnetic order. Its competing phases and elements may have used any of our builds. Put on one zero, their energies agreed within 0.13 meV per atom in nine of ten, but about one magnetic run in fifty ended in another state."}, "notes": ["The moments are spins alone, and a site's is that within a sphere whose radius is about 0.4 of its atom's shortest bond.", "r²SCAN puts the magnetic metals Cr, Fe and Co too low in energy beside many of their compounds, so one that has been made can seem unstable, most of all where that element is among its competing phases.", "Plain r²SCAN's moments in the antiferromagnetic metals that we tested were about right where the measured ones are large, but 1 to 2 μB too high where those are about 2 μB or less. Plain r²SCAN also gives moments, small or large, to many metals that have no magnetic order."], "caution": "Some of these results are doubtful; see the notes after them.", "structure": {"cell": {"a": 6.364}, "sites": [["Sc", "4a", 0, 0, 0], ["Zr", "4b", 0.5, 0.5, 0.5], ["Co", "4c", 0.25, 0.25, 0.25], ["Ni", "4d", 0.75, 0.75, 0.75]], "relaxed_in": "r²SCAN", "starting_structure": "a calculated one from the Alexandria database"}, "values": {"magnetic_order": "antiferromagnetic", "kind_of_order_is_decided_in_this_method": false, "net_moment_μB_per_formula_unit": 0.0, "site_moments_μB": {"Sc": [0.13, -0.13, 0.0], "Zr": [0.1, -0.1, 0.0], "Co": [1.45, -1.45], "Ni": [0.52, -0.52]}, "list_of_orders": [{"order": "parallel spins (0.6 μB on Ni)", "energy_meV_per_magnetic_atom": 0}, {"order": "the ground state's order (spins opposed in 1/6 of the Co–Ni pairs at 3.19 Å)", "energy_meV_per_magnetic_atom": 2.0}, {"order": "spins opposed in half of the Co–Ni pairs at 3.19 Å (0.3 μB on Ni)", "energy_meV_per_magnetic_atom": 19.2}, {"order": "spins opposed in 2/3 of the Co–Ni pairs at 3.19 Å (0.2 μB on Ni)", "energy_meV_per_magnetic_atom": 25}]}, "ground_state": {"method": "r²SCAN", "program": "dft", "energy_above_hull_meV_per_atom": 59}, "notes_on_the_results": {"notes": ["By their coarse meshes of k-points, the list's energies can be several meV off.", "The magnetic order is undecided, since the lowest states are too close to rank with confidence. One of them has a net moment of 1.5 μB per formula unit, and the values are for another. Spins are opposed in 1/6 of the Co–Ni pairs at 3.18 Å and in 1/3 of the Co–Co pairs at 4.50 Å. The spins form (100) layers 3.2 Å apart, two up and two down.", "This is the lowest state found from eight collinear starts. The list's distances and energies, per Co or Ni atom, are from rougher runs with fewer k-points, on the structure relaxed from parallel spins. With the two compared states relaxed and with the full k-points, this state lies 2.4 meV per Co or Ni atom below parallel spins. The list leaves out the state without moments, which lies at +118.", "In its magnetic order, a distortion strains the crystal by up to 1.5%, which is averaged out in the structure that is given."]}}